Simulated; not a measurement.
{"formula": "Ti3Pd4Au", "space_group": "Pmma", "property": "Mössbauer parameters", "of": {"nucleus": "197Au"}, "method": {"name": "r²SCAN", "program": "dft", "known_error": "Those of linear gold(I) were 11 to 38% too small, and those of square-planar gold(III) up to 1.9 mm/s off, most of all where the measured one is near zero. These runs use the DFT code's usual PAW data, as the ground state did."}, "notes": ["The hyperfine field rests on the calculated magnetic order, leaves out its orbital and dipolar parts, which can be as large, and isn't given as a value. It has hardly been tested at this nucleus, and may be several times off.", "Spin–orbit coupling is left out, which can move the gradients at and beside Au. In our tests it moved some heavy elements' by next to nothing, and Bi's in Bi₂Se₃ by over half.", "The gradients are those of the magnetic state, whose order, uneven filling of the orbitals or slight distortion can give a site a gradient or an asymmetry that the structure's symmetry forbids.", "The line was fitted to shifts from −1.47 to +2.45 mm/s, so one outside that range may be further off.", "The remaining notes are on the crystal's structure and ground state.", "r²SCAN can give a metal moments that are too large, or that the real one lacks, and can choose the wrong order."], "values": {"sites": {"Au": {"isomer_shift_mm_per_s": null, "quadrupole_splitting_mm_per_s": -1.36, "Vzz_1e21_V_per_m2": -12.2, "asymmetry": 0.59, "Vzz_axis": "at 40° to its shortest bond (to Pd)", "contact_hyperfine_field_T": null}}}, "structure": {"cell": {"a": 9.157, "b": 5.634, "c": 4.8}, "sites": [["Ti", "2a", 0, 0, 0], ["Ti", "2e", 0.25, 0, 0.3801], ["Ti", "2f", 0.25, 0.5, 0.3471], ["Pd", "4h", 0, 0.247, 0.5], ["Pd", "4k", 0.25, 0.2464, 0.8585], ["Au", "2b", 0, 0.5, 0]], "relaxed_in": "r²SCAN", "starting_structure": "a calculated one from the Alexandria database"}, "ground_state": {"method": "r²SCAN", "program": "dft", "energy_above_hull_meV_per_atom": 82, "magnetic_order": "antiferromagnetic"}, "notes_on_the_results": {"notes": ["The parameters are for atoms at rest. Velocities are for the γ ray of 77.3 keV. The splitting has the sign of eQVzz, for the ground level's tabulated quadrupole moment Q of +547 mb (Stone, IAEA, INDC(NDS)-0833, 2021).", "At Au the isomer shift comes out as +3.04 mm/s.", "At Au the calculation gives a contact hyperfine field of zero.", "By Löwdin's projections in the DFT code, Au's d orbitals hold 9.63 electrons, and dxy + dx²−y² − (dxz + dyz)/2 − dz² is −0.02, with z along the axis of Vzz. These counts move charge from anions to cations, so they compare only between sites with like neighbours, and to about 0.03 electron. A positive imbalance makes Vzz more positive, but uneven p orbitals, which aren't counted, often outweigh it.", "The isomer shift is against a source in Pt, from the density at the nucleus by a straight line that is fitted to the measured shifts of 12 sites. It misses those by nearly a fifth of their range, so the shift isn't given as a value."]}, "run_times": {"this_property": ["r²SCAN single point with electric field gradients (32 atoms, 240 k-points, spin-polarised): 9.4 min on 16 vCPUs (Intel Xeon).", "r²SCAN single point with electric field gradients on a coarser k-mesh as a check (32 atoms, 128 k-points, spin-polarised): 89 s on 16 vCPUs (Intel Xeon).", "r²SCAN single point (32 atoms, 192 k-points, spin-polarised): 3.7 min on 16 vCPUs (Intel Xeon).", "Together these used 3.9 vCPU-hours."]}}